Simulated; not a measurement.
{"formula": "AgAl3As2Te2", "space_group": "P-4m2", "property": "point defect", "of": {"defect": "Ni on Al's site", "site": ["Al", "1d", 0, 0, 0.5]}, "method": {"name": "HSE06 supercell at one k-point, with the atoms held where r²SCAN+rVV10 left them after a search in PBEsol, and corrected for its size", "program": "VASP 6.6.1, with our DFT code for the band gap and the permittivities, and pydefect 0.10.1 for the correction", "known_error": "Twelve levels of V to Ni in five semiconductors, none an oxide or halide, lay 0.2 eV too near the valence band on average and up to 0.75."}, "notes": ["Where Ni has a partly filled d or f shell, its levels are less sure, since its structures and spins come from semilocal functionals, and a hybrid too can misplace such a shell.", "Only the nearest neighbours are listed, so longer bonds may be left out.", "The remaining notes are on the crystal's structure and ground state.", "r²SCAN+rVV10 puts Cu's and Ag's filled d levels too high, so such a compound's gap is typically 0.6 to 1.1 eV too narrow, and can close."], "caution": "Some of these results are doubtful; see the notes after them.", "values": {"host_band_gap_eV": 1.53, "stable_charges": [0, -1, -2], "further_charges_may_be_stable": true, "transition_levels": [{"charges": "0/-1", "above_valence_band_eV": null, "below_conduction_band_eV": null}, {"charges": "-1/-2", "above_valence_band_eV": 1.11, "below_conduction_band_eV": 0.43}]}, "structure": {"cell": {"a": 4.123, "c": 12.369}, "sites": [["Ag", "1a", 0, 0, 0], ["Al", "1d", 0, 0, 0.5], ["Al", "2f", 0.5, 0.5, 0.2775], ["As", "2g", 0, 0.5, 0.3886], ["Te", "2g", 0, 0.5, 0.8522]], "relaxed_in": "r²SCAN+rVV10", "starting_structure": "a calculated one, made by putting other elements into a structure from the Materials Project or the Crystallography Open Database and relaxing it with the learned potential PET-OMat"}, "ground_state": {"method": "r²SCAN+rVV10", "program": "our DFT code", "energy_above_hull_meV_per_atom": 32, "magnetic_order": "none"}, "notes_on_the_results": {"notes": ["Charges from +1 to −3 were calculated, in a supercell of 64 atoms whose images lie 11.7 Å apart. There, at one mean-value k-point, away from Γ, VASP relaxed 23 defect structures with PBEsol, and then, with r²SCAN+rVV10, the best at each charge that the defect held. A relaxation stops, often at its first step in the second functional, once it is predicted to gain under 4 meV more in the first or 8 meV in the second, and that gain is counted. One that runs out of steps may have up to 50 meV left. The size correction (after Kumagai and Oba) uses a static permittivity of 9.8. Of two sites it is on the one that is lowest at a charge of −1, by 0.05 eV in PBEsol. Its other charges were started only there, and on another site its levels may differ.", "VASP then ran HSE06 on four of the defect's structures and on the perfect cell, with the atoms held. Those are the states that were stable in r²SCAN or might become so, with any other spin that lay lowest in PBEsol but that neither of the two could hold, and the hybrid hasn't tested any other charge. The valence-band top is the perfect cell's highest level, moved by r²SCAN's step from its k-point to the true top, and the gap of 1.5 eV is HSE06's by our DFT code. These values leave out spin–orbit coupling, which narrows the ground state's gap by 0.03 eV.", "As the Fermi level rises through the gap, the defect's charge goes from 0 to −1, then −2. (0/−1) isn't settled: at a charge of 0, a further hole may well be held like the one before it, but this method can't show by how much. (−1/−2) lies 1.11 eV above the valence-band top and 0.43 eV below the conduction-band bottom. It isn't known whether the defect can turn positive.", "Counting from the valence-band top, the study from r²SCAN+rVV10's energies, in the same gap, has (0/−1) not settled; (−1/−2) at 1.15 eV.", "At a charge of −1, with two unpaired electrons and 85% of the atoms' spin on one Ni, it has 4 As at 2.36 to 2.40 Å, where Al had 4 As at 2.48 Å. At a charge of −2, with one unpaired electron and 94% of the atoms' spin on one Ni, it has 4 As at 2.36 Å, where Al had 4 As at 2.48 Å.", "In HSE06 some of the charge is in a band at a charge of 0, so that state is left out.", "These further numbers aren't settled. A state at a charge of 0 isn't counted, since some of the charge is in a band. If it is counted, then by HSE06's own states, at 0, −1, −2 and −3, (0/−1) lies 0.08 eV above the valence-band top. The energy of so spread a hole depends on the cell. At its one k-point, the perfect crystal's highest filled level lies 0.02 eV below the valence-band top, and the hole gains up to 0.08 eV by exchange with itself."]}, "run_times": {"this_property": ["Our DFT code, r²SCAN single point, 2 runs (8 atoms): 10 s (50 k-points) and 10 s (243 k-points) on 4 vCPUs.", "Our DFT code, r²SCAN single point with band energies, 2 runs (8 atoms, 50 k-points): 9 s (bands at 10 k-points) and 12 s (bands at 42 k-points) on 4 vCPUs (AMD EPYC).", "Our DFT code, HSE06 single point with band energies (8 atoms, 147 k-points, bands at 3 k-points): 1.8 min on 16 vCPUs (AMD EPYC).", "Our DFT code, r²SCAN single point with band energies (8 atoms, 147 k-points, bands at 4 k-points): 8 s on 4 vCPUs (AMD EPYC).", "Our DFT code, r²SCAN DFPT Γ-point phonons, permittivity and Born charges with their ground state (8 atoms, 128 k-points, 432-point k-mesh for the density and further k-points of its own for the field's response): 54 s on 16 vCPUs (AMD EPYC).", "pydefect, finite-size charge corrections, 26 runs: 2 to 3 s each on 4 vCPUs (AMD EPYC), summing to 57 s.", "Its runs, timed or not, include those on the perfect crystal, and the semilocal search for the defect's structures."]}}